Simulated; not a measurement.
{"formula": "YNiGa5", "space_group": "P4/mmm", "property": "relaxed structure and formation energy", "method": {"name": "r²SCAN", "program": "dft", "known_error": "On alloys and other crystals with few anions or none in our tests, it missed measured formation enthalpies by 0.05 eV per atom and volumes by 1.5% on average. Its competing phases and elements may have used any of our builds. Put on one zero, their energies agreed within 0.13 meV per atom in nine of ten, but about one magnetic run in fifty ended in another state."}, "notes": ["A learned potential took the relaxation's first steps, and DFT finished it. No distortion of lower symmetry was looked for, except any that an order of spins or orbitals brings, so the crystal may be unstable against one.", "The hull is built from a list of measured and predicted phases of these elements, in the same method. Most of those were relaxed by a learned potential and then loosely by DFT, which in a few left the potential's cell as it was.", "In our tests the cohesive energies of 22 transition metals missed by 0.4 eV per atom on average, and a compound carries its elements' errors in proportion.", "The states at the Fermi level are averaged over about 0.1 eV.", "A label such as Ga1 counts that element's sites, in the structure's order.", "The formation energy is relative to hcp Y (ferromagnetic in r²SCAN, unlike the real metal; the moments lower that metal by about 40 meV per Y atom), ferromagnetic fcc Ni and α-Ga.", "Our list of phases has no other structure of this formula, so none was compared."], "values": {"formation_energy_eV_per_atom": -0.48, "energy_above_hull_meV_per_atom": 23, "cohesive_energy_eV_per_atom": 3.76, "band_gap_eV": 0.0, "states_at_fermi_level_per_eV_per_atom": 0.37, "unenhanced_sommerfeld_coefficient_mJ_per_K2_per_mol_of_atoms": 0.86, "density_g_per_cm3": 6.85, "volume_Å3_per_atom": 17.17, "magnetic_order": "none", "dimensions_of_bonding": 3, "is_polar": false, "nearest_neighbours_Å": {"Ni–Ga": 2.47, "Ga–Ga": 2.58, "Y–Ga": 2.96}, "neighbours": {"Y": "12 Ga (8 at 2.96 and 4 at 2.99 Å)", "Ni": "8 Ga at 2.47 Å [cube]", "Ga1": "8 Ga at 2.96 Å and 4 Y at 2.99 Å [cuboctahedron]", "Ga2": "2 Ni at 2.47 Å, 7 Ga (1 at 2.58, 2 at 2.96 and 4 at 2.99 Å) and 2 Y at 2.96 Å"}, "shortest_distances_of_other_pairs_Å": {"Y–Ni": 3.37}, "lowest_mixture_of_other_formulas": [{"formula": "Y3NiGa10", "space_group": "Pmmm", "share_of_atoms": 0.634, "formation_energy_eV_per_atom": -0.592, "structure_is_by_analogy": true}, {"formula": "Ni3Ga7", "space_group": "R-3m", "share_of_atoms": 0.314, "formation_energy_eV_per_atom": -0.337, "structure_is_from": "our own calculations"}, {"formula": "Y2NiGa12", "space_group": "P4/nbm", "share_of_atoms": 0.052, "formation_energy_eV_per_atom": -0.402, "structure_is_by_analogy": true}], "energy_above_that_mixture_meV_per_atom": 23}, "structure": {"cell": {"a": 4.224, "c": 6.738}, "sites": [["Y", "1a", 0, 0, 0], ["Ni", "1b", 0, 0, 0.5], ["Ga", "1c", 0.5, 0.5, 0], ["Ga", "4i", 0, 0.5, 0.3088]], "relaxed_in": "r²SCAN", "before_relaxation": {"source": "a calculated one from the Open Quantum Materials Database", "space_group": "P4/mmm", "cell": {"a": 4.259, "c": 6.802}, "sites": [["Y", "1a", 0, 0, 0], ["Ni", "1b", 0, 0, 0.5], ["Ga", "1c", 0.5, 0.5, 0], ["Ga", "4i", 0, 0.5, 0.3083]]}}, "notes_on_the_results": {"notes": ["The relaxed crystal is itself among the listed phases, one built by analogy with a form of YCoGa₅.", "No lower state came from starting with parallel or opposed spins."]}, "run_times": {"relaxation_and_ground_state": ["The learned potential PET-OMat, first guess at the structure, which DFT may not use (7 atoms): 10 s on 4 vCPUs (AMD EPYC).", "r²SCAN single point, 9 runs: from 8 s (7 atoms, 294 k-points, light settings) to 24 s (14 atoms, 144 k-points, spin-polarised, light settings) on 4 vCPUs (AMD EPYC), summing to 2.1 min.", "r²SCAN single point (14 atoms, 144 k-points, spin-polarised, light settings): 7 s on 16 vCPUs (AMD EPYC).", "r²SCAN relaxation (7 atoms, 288 k-points, 5 steps): 11 s on 4 vCPUs (AMD EPYC).", "r²SCAN relaxation (7 atoms, 720 k-points, 4 steps): 10 s on 16 vCPUs (AMD EPYC).", "r²SCAN single point with band energies (7 atoms, 384 k-points, bands at 186 k-points): 16 s on 4 vCPUs (AMD EPYC).", "Together these used 15 vCPU-minutes."]}}